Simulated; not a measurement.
{"formula": "TaCr3Al2C2", "space_group": "P3m1", "property": "magnetic ground state among collinear orders", "method": {"name": "r²SCAN", "program": "dft", "known_error": "On metals of V to Ni other than oxides and halides in our tests, it told rightly whether a magnet has a net moment or is an antiferromagnet in 82 of 96, made strong magnets' net moments 14% too large on average, and gave moments to 13 of 22 that have no magnetic order. Its competing phases and elements may have used any of our builds. Put on one zero, their energies agreed within 0.13 meV per atom in nine of ten, but about one magnetic run in fifty ended in another state."}, "notes": ["The moments are spins alone, and a site's is that within a sphere whose radius is about 0.4 of its atom's shortest bond.", "A label such as Cr1 counts that element's sites, in the structure's order.", "The values with spin–orbit coupling rest on a further run, with no atom moved and the spins started along c. All the others leave it out.", "r²SCAN puts the magnetic metals Cr, Fe and Co too low in energy beside many of their compounds, so one that has been made can seem unstable, most of all where that element is among its competing phases.", "Plain r²SCAN's moments in the antiferromagnetic metals that we tested were about right where the measured ones are large, but 1 to 2 μB too high where those are about 2 μB or less. Plain r²SCAN also gives moments, small or large, to many metals that have no magnetic order."], "caution": "Some of these results are doubtful; see the notes after them.", "values": {"magnetic_order": "antiferromagnetic", "kind_of_order_is_decided_in_this_method": true, "net_moment_μB_per_formula_unit": 0.0, "site_moments_μB": {"Ta": [0.03, -0.03], "Cr1": [1.18, -1.18], "Cr2": [1.46, -1.46], "Cr3": [1.53, -1.53], "Al1": [0.04, -0.04], "C1": [0.1, -0.1], "C2": [0.05, -0.05]}, "with_spin_orbit": {"sizes_of_spin_moments_μB": {"Cr": {"from": 1.18, "to": 1.54}}}, "without_it_on_the_same_k_points": {"sizes_of_spin_moments_μB": {"Cr": {"from": 1.18, "to": 1.54}}}, "list_of_orders": [{"order": "the ground state's order (spins opposed in 2/3 of the Cr1–Cr2 pairs at 2.69 Å, none of the Cr2–Cr3 pairs at 4.26 Å and 1/3 of the Cr1–Cr3 pairs at 6.91 Å)", "energy_meV_per_magnetic_atom": -13.7}, {"order": "spins opposed in 2/3 of the Cr1–Cr2 pairs at 2.69 Å, none of the Cr2–Cr3 pairs at 4.26 Å and 2/3 of the Cr1–Cr3 pairs at 6.91 Å", "energy_meV_per_magnetic_atom": -5.7}, {"order": "spins opposed in all of the Cr1–Cr2 pairs at 2.69 Å, none of the Cr2–Cr3 pairs at 4.26 Å and none of the Cr1–Cr3 pairs at 6.91 Å (1.7 μB on Cr)", "energy_meV_per_magnetic_atom": -0.6}, {"order": "parallel spins on Cr2 and Cr3 with Cr1 opposed", "energy_meV_per_magnetic_atom": 0}]}, "structure": {"cell": {"a": 2.929, "c": 13.09}, "sites": [["Ta", "1a", 0, 0, 0], ["Cr", "1a", 0, 0, 0.3332], ["Cr", "1b", "1/3", "2/3", 0.4961], ["Cr", "1b", "1/3", "2/3", 0.8166], ["Al", "1a", 0, 0, 0.6549], ["Al", "1b", "1/3", "2/3", 0.1753], ["C", "1c", "2/3", "1/3", 0.4139], ["C", "1c", "2/3", "1/3", 0.8962]], "relaxed_in": "r²SCAN", "starting_structure": "a calculated one from the Open Quantum Materials Database"}, "ground_state": {"method": "r²SCAN", "program": "dft", "energy_above_hull_meV_per_atom": 92}, "notes_on_the_results": {"notes": ["By their coarse meshes of k-points, the list's energies can be several meV off.", "Spins are opposed in 2/3 of the Cr1–Cr2 pairs at 2.72 Å and in 2/3 of the Cr1–Cr1 pairs at 2.93 Å.", "This is the lowest state found from 22 collinear starts. The list's distances and energies, per Cr, are from rougher runs with fewer k-points, on the structure relaxed from parallel spins. With the two compared states relaxed and with the full k-points, this state lies 34 meV per Cr below the state whose large Cr spins are parallel. The list leaves out further states, from +2.8 up.", "In its magnetic order, a distortion strains the crystal by up to 0.6% and shifts atoms by up to 0.04 Å, which is averaged out in the structure that is given."]}}